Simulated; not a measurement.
{"formula": "Mn2PdN", "space_group": "Pmmn", "property": "Bader charges", "method": {"name": "r²SCAN, with Bader's analysis of the density", "program": "our DFT code", "known_error": "In our tests on over 100 crystals, our DFT code's and VASP's mean charges of an element differed by 0.01 e in the median, and by about 0.3 e at most, in perchlorates, where our DFT code's match a calculation with all the electrons."}, "notes": ["Sites are numbered by element in the order of the structure's list, and are given only where an element's atoms differ by 0.05 e or more.", "A Bader charge is not an oxidation state: in a salt it's usually smaller, and in an alloy it also counts how the atoms share the space.", "Our own script averages the atoms' charges, and gives any maximum of the density on a bond between two like atoms of a non-metal or metalloid to those atoms.", "Electrons between the atoms, as in an electride, count as an atom's unless the density has a maximum there.", "The remaining notes are on the crystal's structure and ground state.", "r²SCAN can give a metal moments that are too large, or that the real one lacks, and can choose the wrong order.", "r²SCAN's large moments on Mn made several metals' volumes over 5% too large in our tests."], "caution": "The crystal's structure or ground state is in some doubt; see the notes after the results.", "structure": {"origin_choice": 2, "cell": {"a": 2.898, "b": 4.033, "c": 8.363}, "sites": [["Mn", "2a", 0.25, 0.25, 0.0837], ["Mn", "2a", 0.25, 0.25, 0.7302], ["Pd", "2a", 0.25, 0.25, 0.4113], ["N", "2b", 0.25, 0.75, 0.0922]], "relaxed_in": "r²SCAN", "starting_structure": "a calculated one from the Alexandria database"}, "values": {"mean_charges_e": {"Mn": 1.09, "Pd": -0.59, "N": -1.59}, "charges_of_unlike_sites_e": {"Mn1": 1.17, "Mn2": 1.01}, "mean_basin_volumes_Å3": {"Mn": 10.2, "Pd": 18.2, "N": 10.3}}, "ground_state": {"method": "r²SCAN", "program": "our DFT code", "energy_above_hull_meV_per_atom": 71, "magnetic_order": "antiferromagnetic"}, "notes_on_the_results": {"notes": ["The remaining notes are on the crystal's structure and ground state.", "In its magnetic order, a distortion strains the crystal by up to 1.8% and shifts atoms by up to 0.03 Å, which is averaged out in the structure that is given."]}, "run_times": {"this_property": ["Our DFT code, r²SCAN single point with Bader charges (16 atoms, 420 k-points, spin-polarised): 1.8 min on 16 vCPUs (Intel Xeon)."]}}